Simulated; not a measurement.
{"series": "A radical breaks one of a surface atom's bonds (the etchant: H; the surface: α-quartz SiO₂(0001) with 9.7 F per nm²; the site: 1; the atom's end groups at first: F₂; the atom that the radical attacks: its neighbour; the kind of bond: one to the solid; the earlier steps' gas: HF)", "what_changes": "the number of earlier steps on that atom", "about": "These values are gathered from the members' own records, and the series may have further members that aren't given here. A pair of members is compared in the methods that have both. The methods disagree on it if two put it in opposite orders, each by more than any stated margin, and it's otherwise too close to tell if one is within that margin. Signs are counted likewise. A percentage is null where the mean size is within the margin. Agreement between methods doesn't show that they're right.", "quantities": [{"quantity": "the adsorption energy, in eV", "methods_and_checks": ["Plane-wave PAW DFT on slabs in VASP 6.6.1, with no zero-point terms. A learned potential proposed the structures, r²SCAN+rVV10 converged them, and any other method is a single point on those. For five abstractions of H from silanes and germane by H or Br atoms in the gas, whose measured activation energies are 0.03 to 0.22 eV, r²SCAN+rVV10 and HSE06-D3(BJ) gave no barrier, and CCSD(T) on r²SCAN+rVV10's paths was 67% too low, so all missed our mark. The highest step of one atom's removal didn't predict the measured activation energies of eight whole etches of Si and SiO₂, and missed our mark. Three of those, all by halogens or their atoms, had a stage for which no path to a stable product was found, and the other five were off by 0.8 eV on average (about 80%). These checks, and any counts of repeated searches, are from calculations in our DFT code, another code. The quickest 26 of 28 steps that were searched afresh in both codes had the same sort of outcome, though in one a search found only a part of the path. Their r²SCAN+rVV10 barriers and other energies differed by a mean 0.018 eV (under 2%), and by at most 0.05 eV but for two reaction energies (0.13 and 0.28 eV), whose searches probably found different products. The other 2 weren't compared. RPBE has no dispersion term, so can put a state that dispersion binds, as it does a large adsorbed molecule, far too high. The methods' agreement is therefore also counted without it."], "members": [{"member": "0, (*O)₂SiF₂, bond to *O (a back bond)", "note": "Its own record lists a doubt.", "r²SCAN+rVV10": -0.07, "HSE06-D3(BJ)": -0.02, "rev-vdW-DF2": -0.06, "RPBE": 0.07}, {"member": "1, (*O)SiF₃, bond to *O (a back bond)", "note": "Its own record lists a doubt.", "r²SCAN+rVV10": -0.05, "HSE06-D3(BJ)": -0.02, "rev-vdW-DF2": -0.04, "RPBE": 0.04}], "agreement": {"margin": 0.03, "all methods but RPBE": {"on_each_member's_sign": {"agree": 0, "disagree": 0, "too_close_to_tell": 2}, "on_each_pair's_order": {"agree": 0, "disagree": 0, "too_close_to_tell": 1}}, "all methods": {"on_each_member's_sign": {"agree": 0, "disagree": 2}, "on_each_pair's_order": {"agree": 0, "disagree": 0, "too_close_to_tell": 1}}, "HSE06-D3(BJ) against r²SCAN+rVV10": {"on_each_member's_sign": {"agree": 0, "disagree": 0, "too_close_to_tell": 2}, "on_each_pair's_order": {"agree": 0, "disagree": 0, "too_close_to_tell": 1}, "mean_difference": 0.04, "mean_absolute_difference_as_percent_of_the_mean_size": 66.7, "mean_absolute_difference_in_changes_between_members_as_percent_of_their_mean_size": null}, "rev-vdW-DF2 against r²SCAN+rVV10": {"on_each_member's_sign": {"agree": 2, "disagree": 0}, "on_each_pair's_order": {"agree": 0, "disagree": 0, "too_close_to_tell": 1}, "mean_difference": 0.01, "mean_absolute_difference_as_percent_of_the_mean_size": 16.7, "mean_absolute_difference_in_changes_between_members_as_percent_of_their_mean_size": null}, "RPBE against r²SCAN+rVV10": {"on_each_member's_sign": {"agree": 0, "disagree": 2}, "on_each_pair's_order": {"agree": 0, "disagree": 0, "too_close_to_tell": 1}, "mean_difference": 0.115, "mean_absolute_difference_as_percent_of_the_mean_size": 191.7, "mean_absolute_difference_in_changes_between_members_as_percent_of_their_mean_size": null}}}, {"quantity": "the reaction energy, in eV", "methods_and_checks": ["Plane-wave PAW DFT on slabs in VASP 6.6.1, with no zero-point terms. A learned potential proposed the structures, r²SCAN+rVV10 converged them, and any other method is a single point on those. For five abstractions of H from silanes and germane by H or Br atoms in the gas, whose measured activation energies are 0.03 to 0.22 eV, r²SCAN+rVV10 and HSE06-D3(BJ) gave no barrier, and CCSD(T) on r²SCAN+rVV10's paths was 67% too low, so all missed our mark. The highest step of one atom's removal didn't predict the measured activation energies of eight whole etches of Si and SiO₂, and missed our mark. Three of those, all by halogens or their atoms, had a stage for which no path to a stable product was found, and the other five were off by 0.8 eV on average (about 80%). These checks, and any counts of repeated searches, are from calculations in our DFT code, another code. The quickest 26 of 28 steps that were searched afresh in both codes had the same sort of outcome, though in one a search found only a part of the path. Their r²SCAN+rVV10 barriers and other energies differed by a mean 0.018 eV (under 2%), and by at most 0.05 eV but for two reaction energies (0.13 and 0.28 eV), whose searches probably found different products. The other 2 weren't compared. RPBE has no dispersion term, so can put a state that dispersion binds, as it does a large adsorbed molecule, far too high. The methods' agreement is therefore also counted without it."], "members": [{"member": "0, (*O)₂SiF₂, bond to *O (a back bond)", "note": "Its own record lists a doubt.", "r²SCAN+rVV10": 0.59, "HSE06-D3(BJ)": 0.64, "rev-vdW-DF2": 0.4, "RPBE": 0.53}, {"member": "1, (*O)SiF₃, bond to *O (a back bond)", "note": "Its own record lists a doubt.", "r²SCAN+rVV10": 0.93, "HSE06-D3(BJ)": 0.85, "rev-vdW-DF2": 0.54, "RPBE": -0.08}], "agreement": {"margin": 0.03, "all methods but RPBE": {"on_each_member's_sign": {"agree": 2, "disagree": 0}, "on_each_pair's_order": {"agree": 1, "disagree": 0}}, "all methods": {"on_each_member's_sign": {"agree": 1, "disagree": 1}, "on_each_pair's_order": {"agree": 0, "disagree": 1}}, "HSE06-D3(BJ) against r²SCAN+rVV10": {"on_each_member's_sign": {"agree": 2, "disagree": 0}, "on_each_pair's_order": {"agree": 1, "disagree": 0}, "mean_difference": -0.015, "mean_absolute_difference_as_percent_of_the_mean_size": 8.6, "mean_absolute_difference_in_changes_between_members_as_percent_of_their_mean_size": 38.2}, "rev-vdW-DF2 against r²SCAN+rVV10": {"on_each_member's_sign": {"agree": 2, "disagree": 0}, "on_each_pair's_order": {"agree": 1, "disagree": 0}, "mean_difference": -0.29, "mean_absolute_difference_as_percent_of_the_mean_size": 38.2, "mean_absolute_difference_in_changes_between_members_as_percent_of_their_mean_size": 58.8}, "RPBE against r²SCAN+rVV10": {"on_each_member's_sign": {"agree": 1, "disagree": 1}, "on_each_pair's_order": {"agree": 0, "disagree": 1}, "mean_difference": -0.535, "mean_absolute_difference_as_percent_of_the_mean_size": 70.4, "mean_absolute_difference_in_changes_between_members_as_percent_of_their_mean_size": 279.4}}}]}